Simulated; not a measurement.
{"formula": "YMg9Zn3", "space_group": "C2/m", "property": "relaxed structure and formation energy", "method": {"name": "r²SCAN", "program": "dft", "known_error": "On alloys and other crystals with few anions or none in our tests, it missed measured formation enthalpies by 0.05 eV per atom and volumes by 1.5% on average. Its competing phases and elements may have used any of our builds. Put on one zero, their energies agreed within 0.13 meV per atom in nine of ten, but about one magnetic run in fifty ended in another state."}, "notes": ["A learned potential took the relaxation's first steps, and DFT finished it. No distortion of lower symmetry was looked for, except any that an order of spins or orbitals brings, so the crystal may be unstable against one.", "The hull is built from a list of measured and predicted phases of these elements, in the same method. Most of those were relaxed by a learned potential and then loosely by DFT, which in a few left the potential's cell as it was.", "In our tests the cohesive energies of 22 transition metals missed by 0.4 eV per atom on average, and a compound carries its elements' errors in proportion.", "The states at the Fermi level are averaged over about 0.1 eV.", "A label such as Mg1 counts that element's sites, in the structure's order.", "The formation energy is relative to hcp Y (ferromagnetic in r²SCAN, unlike the real metal; the moments lower that metal by about 40 meV per Y atom), hcp Mg and hcp Zn.", "Our list of phases has no other structure of this formula, so none was compared."], "values": {"formation_energy_eV_per_atom": -0.113, "energy_above_hull_meV_per_atom": 18, "cohesive_energy_eV_per_atom": 1.95, "band_gap_eV": 0.0, "states_at_fermi_level_per_eV_per_atom": 0.3, "unenhanced_sommerfeld_coefficient_mJ_per_K2_per_mol_of_atoms": 0.71, "density_g_per_cm3": 3.12, "volume_Å3_per_atom": 20.62, "magnetic_order": "none", "dimensions_of_bonding": 3, "is_polar": false, "nearest_neighbours_Å": {"Mg–Zn": 2.76, "Zn–Zn": 2.76, "Y–Mg": 3.43}, "neighbours": {"Y": "14 Mg at 3.43 to 3.73 Å and 6 Zn (4 at 3.74 and 2 at 3.77 Å)", "Mg1": "2 Zn at 2.76 Å, 8 Mg (4 at 2.91 and 4 at 3.03 Å) and 2 Y at 3.73 Å [icosahedron]", "Mg2": "3 Zn (1 at 2.81, 1 at 2.82 and 1 at 2.85 Å), 7 Mg at 2.91 to 3.28 Å and 2 Y at 3.46 and 3.48 Å [distorted icosahedron]", "Mg3": "3 Zn (1 at 2.91, 1 at 2.95 and 1 at 3.04 Å), 10 Mg at 3.00 to 3.56 Å and 1 Y at 3.43 Å", "Zn1": "10 Mg (2 at 2.76, 4 at 2.85 and 4 at 3.04 Å) and 2 Y at 3.77 Å [icosahedron]", "Zn2": "2 Zn at 2.76 Å, 8 Mg at 2.81 to 2.95 Å and 2 Y at 3.74 Å [icosahedron]"}, "lowest_mixture_of_other_formulas": [{"formula": "Mg", "share_of_atoms": 0.615}, {"formula": "YMgZn2", "space_group": "Fm-3m", "share_of_atoms": 0.205, "formation_energy_eV_per_atom": -0.361, "structure_is_from": "the Materials Project"}, {"formula": "YMgZn5", "space_group": "Pnma", "share_of_atoms": 0.179, "formation_energy_eV_per_atom": -0.318, "structure_is_by_analogy": true}], "energy_above_that_mixture_meV_per_atom": 18}, "structure": {"cell": {"a": 5.528, "b": 13.921, "c": 7.457, "beta": 110.91}, "sites": [["Y", "2a", 0, 0, 0], ["Mg", "2c", 0, 0, 0.5], ["Mg", "8j", 0.0978, 0.3918, 0.2089], ["Mg", "8j", 0.1716, 0.1771, 0.3412], ["Zn", "2d", 0, 0.5, 0.5], ["Zn", "4e", 0.25, 0.25, 0]], "relaxed_in": "r²SCAN", "before_relaxation": {"source": "a calculated one from the Alexandria database", "space_group": "C2/m", "cell": {"a": 5.663, "b": 13.879, "c": 7.465, "beta": 111.24}, "sites": [["Y", "2a", 0, 0, 0], ["Mg", "2c", 0, 0, 0.5], ["Mg", "8j", 0.0986, 0.3914, 0.209], ["Mg", "8j", 0.1711, 0.1771, 0.34], ["Zn", "2d", 0, 0.5, 0.5], ["Zn", "4e", 0.25, 0.25, 0]]}}, "notes_on_the_results": {"notes": ["No lower state came from starting with parallel or opposed spins."]}, "run_times": {"relaxation_and_ground_state": ["The learned potential PET-MAD, first guess at the structure, which DFT may not use (13 atoms): 11 s on 4 vCPUs (AMD EPYC).", "r²SCAN single point, 3 runs (13 atoms): from 14 s (160 k-points, light settings) to 19 s (45 k-points, spin-polarised) on 4 vCPUs (AMD EPYC), summing to 48 s.", "r²SCAN single point, 8 runs: from 10 s (13 atoms, 160 k-points, spin-polarised, light settings) to 19 s (26 atoms, 80 k-points, spin-polarised, light settings) on 16 vCPUs (AMD EPYC), summing to 2.0 min.", "r²SCAN relaxation (13 atoms, 192 k-points, 4 steps): 13 s on 16 vCPUs (AMD EPYC).", "r²SCAN single point with band energies (13 atoms, 192 k-points, bands at 243 k-points): 12 s on 16 vCPUs (AMD EPYC).", "Together these used 42 vCPU-minutes."]}}